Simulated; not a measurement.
{"formula": "Sc2MgPd4Sn", "space_group": "R-3m", "property": "plasma frequency and Fermi velocity", "method": {"name": "r²SCAN", "program": "The DFT code and BoltzTraP2 26.3.1", "known_error": "In our tests on 28 metals, its plasma frequencies missed the measured ones by 13% in the median and were mostly too high, most of all in the magnets Fe and FeSn, at 1.7 and 2.6 times the measured."}, "notes": ["BoltzTraP2 interpolated the bands from 396 irreducible k-points. The sums over the Fermi surface are at 300 K, without spin–orbit coupling. The plasma frequency is Drude's, unscreened. All electrons are taken to have one mean free path λ, which isn't calculated. Correlations that make electrons heavier are left out."], "values": {"plasma_frequency_eV": 4.24, "rms_fermi_velocity_1e5_m_per_s": 5.72, "resistivity_times_mean_free_path_1e-16_ohm_m2": 16.4, "lowest_plasma_frequency_eV": 3.59, "highest_plasma_frequency_eV": 4.53, "resistivity_times_mean_free_path_along_best_axis_1e-16_ohm_m2": 14.4, "resistivity_times_mean_free_path_along_worst_axis_1e-16_ohm_m2": 22.6}, "structure": {"cell": {"a": 4.583, "c": 22.628}, "sites": [["Sc", "6c", 0, 0, 0.25], ["Mg", "3a", 0, 0, 0], ["Pd", "6c", 0, 0, 0.1226], ["Pd", "6c", 0, 0, 0.3728], ["Sn", "3b", 0, 0, 0.5]], "relaxed_in": "r²SCAN", "starting_structure": "a calculated one from the Alexandria database"}, "ground_state": {"method": "r²SCAN", "program": "dft", "energy_above_hull_meV_per_atom": 0, "magnetic_order": "none"}, "notes_on_the_results": {"notes": ["The plasma frequency is 4.53 eV in the ab plane and 3.59 along c, with a root mean square of 4.24. On their own k-mesh, these sums have 0.36 states per eV and atom at the Fermi level.", "The resistivity times λ is 14.4 × 10⁻¹⁶ Ω m² in the ab plane and 22.6 along c, with a harmonic mean of 16.4."]}, "run_times": {"this_property": ["r²SCAN single point with band energies, 2 runs (8 atoms, 392 k-points): 14 s (bands at 58 k-points) and 21 s (bands at 144 k-points) on 4 vCPUs (AMD EPYC).", "r²SCAN single point with band energies, 3 runs (8 atoms, 392 k-points): from 9 s (bands at 396 k-points) to 16 s (bands at 320 k-points) on 16 vCPUs (AMD EPYC), summing to 39 s.", "BoltzTraP2, band interpolation and Boltzmann transport, 3 runs (8 atoms, 5 bands): from 7 s (58 irreducible k-points) to 7 s (396 irreducible k-points) on 4 vCPUs (AMD EPYC), summing to 21 s.", "Together these used 14 vCPU-minutes."]}}